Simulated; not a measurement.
{"formula": "NiRh3Ir", "space_group": "P-1", "property": "electric field gradients and quadrupole couplings", "method": {"name": "r²SCAN", "program": "our DFT code", "known_error": "These runs use our DFT code's usual PAW data, as the ground state did."}, "notes": ["The gradients are for atoms at rest. Vzz is the tensor's principal value of largest size. A coupling is the size of eQVzz/h, for the isotope's tabulated quadrupole moment Q (Stone, IAEA, INDC(NDS)-0833, 2021). A site's number counts its element's sites in the structure's order.", "Spin–orbit coupling is left out, which can move the gradients at and beside Ir. In our tests it moved some heavy elements' by next to nothing, and Bi's in Bi₂Se₃ by over half.", "The gradients are those of the magnetic state, whose order, uneven filling of the orbitals or slight distortion can give a site a gradient or an asymmetry that the structure's symmetry forbids. Where it makes a site's atoms differ, the largest is given. An NQR line leaves out the hyperfine field of that order, which would split it.", "The remaining notes are on the crystal's structure and ground state.", "r²SCAN can give a metal moments that are too large, or that the real one lacks, and can choose the wrong order."], "caution": "Some of these results are doubtful; see the notes after them.", "values": {"sites": {"Ni": {"Vzz_1e21_V_per_m2": 0.87, "asymmetry": 0.26, "isotope": "61Ni", "quadrupole_coupling_size_MHz": 3.39, "highest_NQR_line_MHz": 1.72}, "Rh1": {"Vzz_1e21_V_per_m2": 1.03, "asymmetry": 0.92}, "Rh2": {"Vzz_1e21_V_per_m2": -1.13, "asymmetry": 0.5}, "Rh3": {"Vzz_1e21_V_per_m2": 1.98, "asymmetry": 0.21}, "Ir": {"Vzz_1e21_V_per_m2": 2.7, "asymmetry": 0.78, "Vzz_axis": "at 69° to its shortest bond (to Ni)", "isotope": "191Ir", "quadrupole_coupling_size_MHz": 53.3, "highest_NQR_line_MHz": 29.2}}}, "structure": {"cell": {"a": 4.609, "b": 4.628, "c": 6.995, "alpha": 109.01, "beta": 102.63, "gamma": 99.76}, "sites": [["Ni", "2i", 0.1469, 0.295, 0.0483], ["Rh", "2i", 0.2486, 0.5014, 0.7565], ["Rh", "2i", 0.3473, 0.6963, 0.4477], ["Rh", "2i", 0.4433, 0.8973, 0.1464], ["Ir", "2i", 0.0482, 0.0957, 0.3453]], "relaxed_in": "r²SCAN", "starting_structure": "a calculated one from the Alexandria database"}, "ground_state": {"method": "r²SCAN", "program": "our DFT code", "energy_above_hull_meV_per_atom": 33, "magnetic_order": "ferromagnetic", "kind_of_order_is_decided_in_this_method": false}, "notes_on_the_results": {"notes": ["By Löwdin's projections in our DFT code, Ir's d orbitals hold 7.84 electrons, and dxy + dx²−y² − (dxz + dyz)/2 − dz² is +0.04, with z along the axis of Vzz. These counts move charge from anions to cations, so they compare only between sites with like neighbours, and to about 0.03 electron. A positive imbalance makes Vzz more positive, but uneven p orbitals, which aren't counted, often outweigh it.", "The gradient at Ir is less sure than the known error says.", "The gradient at Ni is less sure than the known error says. In our repeats of gradients over 0.3 × 10²¹ V/m² that passed our other checks, our DFT code's and VASP's sizes differed by over a quarter at 17 of 48 sites of Ni, against 4% of the sites of most other elements.", "At Ni, Rh1, Rh2 and Rh3, a coarser mesh of k-points may change the gradient by up to a quarter, or by 0.04 × 10²¹ V/m² where it is small.", "Where the asymmetry is near 1, Vzz's sign and axis say little.", "The remaining notes are on the crystal's structure and ground state.", "The magnetic order is undecided, since the lowest states are too close to rank with confidence."]}, "run_times": {"this_property": ["Our DFT code, r²SCAN single point with electric field gradients (10 atoms, 3,220 k-points, spin-polarised): 6.7 min on 60 vCPUs (Intel Xeon).", "Our DFT code, r²SCAN single point with electric field gradients on a coarser k-mesh as a check (10 atoms, 1,680 k-points, spin-polarised): 2.7 min on 16 vCPUs (Intel Xeon).", "Our DFT code, r²SCAN single point (10 atoms, 864 k-points, spin-polarised): 2.5 min on 16 vCPUs (AMD EPYC).", "Together these used 8.0 vCPU-hours."]}}